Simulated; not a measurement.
{"material": "WS₂ on ZnPS₃", "family": "stacked monolayers of unlike semiconductors", "design": {"first": "ZnPS3", "second": "WS2"}, "what": "The band offsets of one monolayer on another. The barrier for an electron is the second sheet's conduction edge less the first's, and for a hole the first's valence edge less the second's. Where a sheet's two faces are of different elements, the one named last faces the other sheet. A polar sheet's free structure may be given either way up. No sheet's stability was tested. Structures are Cartesian, in Å.", "method": "Each free sheet is relaxed in r²SCAN+rVV10 within its structure type, after a rough relaxation in PBEsol. Its band edges against the vacuum are HSE06's, with r²SCAN's shift by spin–orbit coupling. A slightly strained common cell, relaxed in r²SCAN+rVV10, adds the dipole that joining makes. It stands for a twisted or incommensurate stack, on which the spacing and binding depend. The sheets' mixing of states and screening of each other are left out, as are excitons, and an alloy is one ordered cell. All is in VASP, without spin polarisation.", "check_against_measurements": {"summary": "No barrier for electrons was scored against a measurement in this family. Five between dichalcogenides of Mo, W or Pt were missed by 0.07 eV on average (Baranowski 2017, Li 2021, Catanzaro 2023, Zhao 2024, Zhang 2025). The one that was found for another sheet, from MoS₂ into BN, is converted from two measurements for holes that disagree (Xing 2020, Huberich 2026), and the calculation is 1.3 eV under their mean. The barrier for holes failed its check, mostly through doubtful measurements that it missed by up to 2.8 eV, as from WSe₂ into SnS₂ (Zribi 2019). It was 0.4 to 0.5 eV too small into BN from three dichalcogenides (Ulstrup 2019, Sushko 2020, Magorrian 2022), and 0.4 too large from MoSe₂ into PbI₂ (Xiao 2020). From WS₂ into GaS it is 0.97 eV, against 0.58 for stoichiometric GaS and 0.92 for a sulphur-poor film (Lu 2021). The least change below is a guess from those misses. No binding energy was checked.", "properties": {"barrier for electrons": {"bar": "unchecked", "least_change_taken_as_resolved": "0.6 eV"}}, "failed": {"barrier for holes": "an error in a change of 1.12 eV, against a bar of 0.35 and 1.07 for predicting no change, mostly through three doubtful measurements among nine"}}, "caution": "Some of these results are doubtful; see the notes after them.", "first": {"name": "ZnPS3", "formula": "ZnPS3", "structure_type": "a honeycomb of cations around pairs of P, like FePS₃", "edges_against_the_facing_vacuum_eV": {"r2SCAN": {"valence": -6.322, "conduction": -3.535}, "HSE06": {"valence": -6.744, "conduction": -3.314}, "HSE06_with_spin_orbit_shift": {"valence": -6.748, "conduction": -3.318}}, "edges_in_this_cell's_zone": ["K", "Γ"], "gap_eV": 3.43, "least_direct_gap_eV": 3.683, "vacuum_rise_from_far_to_facing_side_eV": 0.0, "before_relaxing": {"symbols": ["Zn", "P", "S", "Zn", "P", "S", "S", "S", "S", "S"], "cell": [[6.01046, -0.0, 0.0], [-3.00523, 5.205211, 0.0], [0.0, 0.0, 17.233791]], "positions": [[-0.002636, 3.471663, 8.616895], [-0.002636, 0.001522, 7.511393], [1.977072, 0.001522, 7.0], [3.002595, 1.736592, 8.616895], [3.002595, 5.206733, 9.722397], [3.992448, 3.492256, 10.233791], [0.987218, 1.715998, 10.233791], [1.022887, 5.206733, 10.233791], [2.012741, 3.492256, 7.0], [-0.992489, 1.715998, 7.0]]}, "relaxed": {"symbols": ["Zn", "P", "S", "Zn", "P", "S", "S", "S", "S", "S"], "cell": [[5.941912, 0.0, 0.0], [-2.970956, 5.145847, 0.0], [0.0, 0.0, 17.199653]], "positions": [[-0.002606, 3.432069, 8.599826], [5.939306, 0.001505, 7.505527], [1.957733, 0.001505, 6.999999], [2.96835, 1.716787, 8.599826], [5.939306, 0.001505, 9.694125], [3.948519, 3.449649, 10.199653], [0.977563, 1.699208, 10.199653], [3.978968, 0.001505, 10.199653], [1.988181, 3.449649, 6.999999], [4.959137, 1.699208, 6.999999]]}}, "second": {"name": "WS2", "formula": "WS2", "structure_type": "trigonal prisms, like MoS₂", "edges_against_the_facing_vacuum_eV": {"r2SCAN": {"valence": -5.894, "conduction": -3.929}, "HSE06": {"valence": -6.093, "conduction": -3.777}, "HSE06_with_spin_orbit_shift": {"valence": -5.878, "conduction": -3.834}}, "edges_in_this_cell's_zone": ["K", "K"], "gap_eV": 2.044, "least_direct_gap_eV": 2.044, "vacuum_rise_from_far_to_facing_side_eV": -0.0, "before_relaxing": {"symbols": ["S", "W", "S"], "cell": [[3.1702, 0.0, 0.0], [-1.5851, 2.745474, 0.0], [0.0, 0.0, 17.166287]], "positions": [[0.0, 1.830316, 7.0], [0.0, 0.0, 8.583144], [0.0, 1.830316, 10.166287]]}, "relaxed": {"symbols": ["S", "W", "S"], "cell": [[3.173337, 0.0, 0.0], [-1.586668, 2.74819, 0.0], [0.0, 0.0, 17.126216]], "positions": [[-0.0, 1.832127, 7.0], [-0.0, 0.0, 8.563108], [-0.0, 1.832127, 10.126216]]}}, "alignment": "type I, with both carriers lowest in WS₂", "barriers_from_first_into_second_eV": {"electron": -0.449, "hole": -0.937}, "stack": {"principal_strains": [[-0.0184, -0.0184], [0.0195, 0.0195]], "spacing_A": 3.4, "rigid_binding_meV_per_A2": 16.03, "rise_of_second_sheet_by_the_dipole_eV": 0.067, "before_relaxing": {"symbols": ["Zn", "P", "S", "Zn", "P", "S", "S", "S", "S", "S", "Zn", "P", "S", "Zn", "P", "S", "S", "S", "S", "S", "Zn", "P", "S", "Zn", "P", "S", "S", "S", "S", "S", "Zn", "P", "S", "Zn", "P", "S", "S", "S", "S", "S", "S", "W", "S", "S", "W", "S", "S", "W", "S", "S", "W", "S", "S", "W", "S", "S", "W", "S", "S", "W", "S", "S", "W", "S", "S", "W", "S", "S", "W", "S", "S", "W", "S", "S", "W", "S", "S", "W", "S"], "cell": [[11.664822, 0.0, 0.0], [-5.832411, 10.102032, 0.0], [0.0, 0.0, 23.72787]], "positions": [[-0.002558, 3.36882, 8.599827], [5.829853, 0.001477, 7.505528], [1.921655, 0.001477, 7.0], [2.913648, 1.685149, 8.599827], [5.829853, 0.001477, 9.694126], [3.875754, 3.386077, 10.199654], [0.959548, 1.667894, 10.199654], [3.905641, 0.001477, 10.199654], [1.951542, 3.386077, 7.0], [4.867747, 1.667894, 7.0], [-2.918763, 8.419836, 8.599827], [2.913648, 5.052493, 7.505528], [-0.994551, 5.052493, 7.0], [-0.002558, 6.736165, 8.599827], [2.913648, 5.052493, 9.694126], [0.959548, 8.437092, 10.199654], [-1.956657, 6.71891, 10.199654], [0.989436, 5.052493, 10.199654], [-0.964664, 8.437092, 7.0], [1.951542, 6.71891, 7.0], [5.829853, 3.36882, 8.599827], [11.662264, 0.001477, 7.505528], [7.754066, 0.001477, 7.0], [8.746059, 1.685149, 8.599827], [11.662264, 0.001477, 9.694126], [9.708165, 3.386077, 10.199654], [6.791959, 1.667894, 10.199654], [9.738053, 0.001477, 10.199654], [7.783953, 3.386077, 7.0], [10.700159, 1.667894, 7.0], [2.913648, 8.419836, 8.599827], [8.746059, 5.052493, 7.505528], [4.837861, 5.052493, 7.0], [5.829853, 6.736165, 8.599827], [8.746059, 5.052493, 9.694126], [6.791959, 8.437092, 10.199654], [3.875754, 6.71891, 10.199654], [6.821847, 5.052493, 10.199654], [4.867748, 8.437092, 7.0], [7.783953, 6.71891, 7.0], [6.591059, 5.350529, 16.72787], [7.039705, 7.163714, 15.164762], [6.591059, 5.350529, 13.601654], [7.488353, 2.242211, 16.72787], [7.936999, 4.055397, 15.164762], [7.488353, 2.242211, 13.601654], [2.553236, 9.235925, 16.72787], [8.834293, 0.947079, 15.164762], [2.553236, 9.235925, 13.601654], [3.45053, 6.127608, 16.72787], [3.899176, 7.940794, 15.164762], [3.45053, 6.127608, 13.601654], [4.347823, 3.019291, 16.72787], [4.79647, 4.832476, 15.164762], [4.347823, 3.019291, 13.601654], [-0.587293, 10.013005, 16.72787], [5.693764, 1.724159, 15.164762], [-0.587293, 10.013005, 13.601654], [0.310001, 6.904687, 16.72787], [0.758647, 8.717873, 15.164762], [0.310001, 6.904687, 13.601654], [1.207294, 3.79637, 16.72787], [1.655941, 5.609555, 15.164762], [1.207294, 3.79637, 13.601654], [2.104588, 0.688052, 16.72787], [2.553235, 2.501238, 15.164762], [2.104588, 0.688052, 13.601654], [-2.830529, 7.681767, 16.72787], [-2.381882, 9.494952, 15.164762], [-2.830529, 7.681767, 13.601654], [-1.933235, 4.573449, 16.72787], [-1.484588, 6.386635, 15.164762], [-1.933235, 4.573449, 13.601654], [10.628882, 1.465132, 16.72787], [-0.587294, 3.278317, 15.164762], [10.628882, 1.465132, 13.601654], [5.693765, 8.458846, 16.72787], [0.31, 0.17, 15.164762], [5.693765, 8.458846, 13.601654]]}, "relaxed": {"symbols": ["Zn", "P", "S", "Zn", "P", "S", "S", "S", "S", "S", "Zn", "P", "S", "Zn", "P", "S", "S", "S", "S", "S", "Zn", "P", "S", "Zn", "P", "S", "S", "S", "S", "S", "Zn", "P", "S", "Zn", "P", "S", "S", "S", "S", "S", "S", "W", "S", "S", "W", "S", "S", "W", "S", "S", "W", "S", "S", "W", "S", "S", "W", "S", "S", "W", "S", "S", "W", "S", "S", "W", "S", "S", "W", "S", "S", "W", "S", "S", "W", "S", "S", "W", "S"], "cell": [[11.664822, 0.0, 0.0], [-5.832411, 10.102032, 0.0], [0.0, 0.0, 23.714406]], "positions": [[-0.001882, 3.367994, 8.61426], [5.829083, 0.001003, 7.520288], [1.944406, 0.002498, 7.001257], [2.914063, 1.683945, 8.613967], [5.827908, -4.7e-05, 9.713601], [3.884, 3.36777, 10.223439], [0.968974, 1.691398, 10.231053], [3.878178, 0.001291, 10.22936], [1.939406, 3.367014, 7.002396], [4.856334, 1.687768, 7.001119], [-2.918176, 8.420417, 8.614876], [2.913343, 5.053979, 7.518578], [-0.970626, 5.052504, 7.001297], [-0.001231, 6.735913, 8.61468], [2.913328, 5.055377, 9.711134], [0.970014, 8.417567, 10.23344], [-1.941647, 6.735217, 10.231571], [0.966191, 5.058839, 10.22918], [-0.976951, 8.416529, 7.001504], [1.939499, 6.740056, 7.0], [5.831288, 3.368326, 8.612136], [11.662762, 0.00157, 7.520034], [7.776552, 0.001817, 7.003311], [8.747438, 1.685664, 8.614307], [11.663475, 0.001611, 9.714682], [9.719135, 3.359566, 10.227814], [6.798867, 1.687093, 10.227842], [9.715288, -8.4e-05, 10.232734], [7.772506, 3.366144, 7.000408], [10.688591, 1.687595, 7.001416], [2.914572, 8.419613, 8.61451], [8.747298, 5.051944, 7.519004], [4.860312, 5.052462, 7.000721], [5.830225, 6.736281, 8.612586], [8.748956, 5.050311, 9.711885], [6.810655, 8.416707, 10.225851], [3.892166, 6.745059, 10.219581], [6.798756, 5.0486, 10.217173], [4.856505, 8.418174, 7.001256], [7.77322, 6.7386, 7.001775], [6.591095, 5.351295, 16.714406], [7.039158, 7.165841, 15.170581], [6.588839, 5.352919, 13.635423], [7.490037, 2.242109, 16.712703], [7.937159, 4.05697, 15.171412], [7.491922, 2.24581, 13.628861], [2.553155, 9.236559, 16.709915], [8.835159, 0.947319, 15.167511], [2.551765, 9.235372, 13.623878], [3.44909, 6.127009, 16.711844], [3.897387, 7.940072, 15.168546], [3.446988, 6.12111, 13.631727], [4.348792, 3.018673, 16.713824], [4.796028, 4.830585, 15.173753], [4.353819, 3.016349, 13.63343], [-0.586958, 10.012939, 16.709586], [5.696943, 1.724097, 15.171184], [-0.582647, 10.013278, 13.625622], [0.308354, 6.904379, 16.710962], [0.758545, 8.71666, 15.167914], [0.307329, 6.903572, 13.62238], [1.20559, 3.795393, 16.711074], [1.652233, 5.60729, 15.16928], [1.207985, 3.793027, 13.625205], [2.104711, 0.687507, 16.708981], [2.553986, 2.500332, 15.168914], [2.106927, 0.686277, 13.624928], [-2.830977, 7.682134, 16.712073], [-2.381501, 9.494553, 15.16753], [-2.83302, 7.683715, 13.62406], [-1.932765, 4.574014, 16.710959], [-1.485722, 6.389119, 15.168424], [-1.934567, 4.579128, 13.626469], [10.628384, 1.465672, 16.710058], [-0.58764, 3.278059, 15.166459], [10.628174, 1.46656, 13.62196], [5.693073, 8.459867, 16.710813], [0.309503, 0.170122, 15.166803], [5.689147, 8.457758, 13.627491]]}}, "notes_on_the_results": {"warnings": ["One barrier is too near zero for this method to settle the type of alignment."]}, "run_times": ["r²SCAN+rVV10 relaxation of a free sheet in VASP, on 6×6 k-points (10 atoms): 965 s on 16 vCPUs (AMD EPYC).", "r²SCAN and HSE06 bands of a free sheet in VASP, on 6×6 k-points (10 atoms): 198 s on 60 vCPUs (AMD EPYC).", "r²SCAN bands of a free sheet with spin–orbit coupling in VASP, on 6×6 k-points (10 atoms): 126 s on 60 vCPUs (Intel Xeon).", "r²SCAN+rVV10 relaxation of a free sheet in VASP, on 10×10 k-points (3 atoms): 177 s on 16 vCPUs (AMD EPYC).", "r²SCAN and HSE06 bands of a free sheet in VASP, on 18×18 k-points (3 atoms): 328 s on 16 vCPUs (AMD EPYC).", "r²SCAN bands of a free sheet with spin–orbit coupling in VASP, on 36×36 k-points (3 atoms): 400 s on 16 vCPUs (AMD EPYC).", "r²SCAN+rVV10 search for the stack's spacing in VASP, on 2×2 k-points (79 atoms): 1,434 s on 60 vCPUs (AMD EPYC).", "r²SCAN+rVV10 relaxation of the stack in VASP, on 2×2 k-points (79 atoms): 1,819 s on 60 vCPUs (AMD EPYC).", "r²SCAN+rVV10 energy and dipole of the stack in VASP, on 2×2 k-points (79 atoms): 816 s on 60 vCPUs (AMD EPYC).", "r²SCAN+rVV10 energy and dipole of the stack's lower sheet in VASP, on 2×2 k-points (40 atoms): 303 s on 60 vCPUs (AMD EPYC).", "r²SCAN+rVV10 energy and dipole of the stack's upper sheet in VASP, on 2×2 k-points (39 atoms): 2,690 s on 60 vCPUs (AMD EPYC)."]}